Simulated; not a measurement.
{"formula": "C6H8BrN3O2", "space_group": "P2_1/c", "property": "Bader charges", "method": {"name": "r²SCAN+rVV10, with Bader's analysis of the density", "program": "our DFT code", "known_error": "In our tests on over 100 crystals, our DFT code's and VASP's mean charges of an element differed by 0.01 e in the median, and by about 0.3 e at most, in perchlorates, where our DFT code's match a calculation with all the electrons."}, "notes": ["Sites are numbered by element in the order of the structure's list, and are given only where an element's atoms differ by 0.05 e or more.", "A Bader charge is not an oxidation state: in a salt it's usually smaller, and in an alloy it also counts how the atoms share the space.", "Our own script averages the atoms' charges, and gives any maximum of the density on a bond between two like atoms of a non-metal or metalloid to those atoms.", "The remaining notes are on the crystal's structure and ground state.", "In a crystal of molecules, the gap in r²SCAN+rVV10 was typically 35 to 45% narrower than by G₀W₀ in our tests."], "structure": {"cell": {"a": 11.888, "b": 10.81, "c": 6.178, "beta": 97.64}, "sites": [["C", "4e", 0.0646, 0.0879, 0.2591], ["C", "4e", 0.1351, 0.5253, 0.7726], ["C", "4e", 0.181, 0.7176, 0.7928], ["C", "4e", 0.2796, 0.6509, 0.7852], ["C", "4e", 0.3203, 0.0797, 0.2434], ["C", "4e", 0.3563, 0.0853, 0.0185], ["H", "4e", 0.0439, 0.1192, 0.09], ["H", "4e", -0.014, 0.0661, 0.3231], ["H", "4e", 0.1055, 0.1648, 0.3527], ["H", "4e", 0.1735, 0.6832, 0.3042], ["H", "4e", 0.2715, 0.1615, 0.2745], ["H", "4e", 0.3965, 0.0765, 0.3633], ["H", "4e", 0.4034, 0.0044, -0.0215], ["H", "4e", 0.4046, 0.1689, -0.0005], ["O", "4e", 0.3998, 0.6882, 0.2952], ["O", "4e", 0.4716, 0.6258, 0.8129], ["N", "4e", 0.0926, 0.6395, 0.7862], ["N", "4e", 0.2494, 0.5273, 0.773], ["N", "4e", 0.3899, 0.6974, 0.7985], ["Br", "4e", 0.2237, 0.0916, 0.7914]], "relaxed_in": "r²SCAN+rVV10", "starting_structure": "a measured one from the Crystallography Open Database"}, "values": {"mean_charges_e": {"C": 0.45, "H": 0.1, "O": -0.52, "N": -0.76, "Br": -0.18}, "charges_of_unlike_sites_e": {"C1": -0.01, "C2": 1.03, "C3": 0.58, "C4": 0.8, "C5": 0.35, "C6": -0.03, "H1": 0.09, "H2": 0.06, "H3": 0.06, "H4": 0.12, "H5": 0.08, "H6": 0.13, "H7": 0.11, "H8": 0.12, "N1": -1.22, "N2": -1.3, "N3": 0.25}, "mean_basin_volumes_Å3": {"C": 8.3, "H": 5.7, "O": 16.0, "N": 11.5, "Br": 34.0}}, "ground_state": {"method": "r²SCAN+rVV10", "program": "our DFT code", "energy_above_hull_meV_per_atom": 410, "magnetic_order": "none"}, "notes_on_the_results": {"notes": ["The remaining notes are on the crystal's structure and ground state.", "Its volume ends 8% smaller than in the measured structure from which it began. The calculation leaves out thermal and zero-point expansion."]}, "run_times": {"this_property": ["Our DFT code, r²SCAN+rVV10 single point with Bader charges (80 atoms, 54 k-points): 43 s on 16 vCPUs (Intel Xeon)."]}}